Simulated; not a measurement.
{"formula": "SrZr4(PO4)6", "space_group": "R-3", "property": "point defect", "of": {"defect": "interstitial Sr"}, "method": {"name": "HSE06 supercell at one k-point, with the atoms held where r²SCAN left them after a search in PBEsol, and corrected for its size", "program": "VASP 6.6.1, with our DFT code for the band gap and the permittivities, and pydefect 0.10.1 for the correction"}, "notes": ["Charges from +2 to 0 were calculated, in a supercell of 105 atoms whose images lie 9.3 Å apart. There, at one mean-value k-point, away from Γ, VASP relaxed six defect structures with PBEsol, and then, with r²SCAN, the best at each charge that the defect held. A relaxation stops, often at its first step in the second functional, once it is predicted to gain under 4 meV more in the first or 8 meV in the second, and that gain is counted. One that runs out of steps may have up to 50 meV left. The size correction (after Kumagai and Oba) uses a static permittivity of 8.9 to 11.9 by axis.", "Only its likeliest places were calculated, so a lower one may have been missed.", "The remaining notes are on the crystal's structure and ground state.", "The gap in r²SCAN is typically 20 to 30% too narrow, by our tests."], "caution": "Some of these results are doubtful; see the notes after them.", "structure": {"cell": {"a": 8.738, "c": 23.458}, "sites": [["Sr", "3a", 0, 0, 0], ["Zr", "6c", 0, 0, 0.1496], ["Zr", "6c", 0, 0, 0.3559], ["P", "18f", 0.0083, 0.2907, 0.7476], ["O", "18f", 0.0025, 0.1822, 0.0881], ["O", "18f", 0.0035, 0.8086, 0.1972], ["O", "18f", 0.0568, 0.2201, 0.4029], ["O", "18f", 0.0652, 0.2187, 0.6975]], "relaxed_in": "r²SCAN", "starting_structure": "a calculated one from the Materials Project"}, "values": {"stable_charges": null, "transition_levels": null}, "ground_state": {"method": "r²SCAN", "program": "our DFT code", "energy_above_hull_meV_per_atom": 0, "magnetic_order": "none"}, "notes_on_the_results": {"notes": ["VASP then ran HSE06 on three of the defect's structures and on the perfect cell, with the atoms held. Those are the states that were stable in r²SCAN or might become so, and the hybrid hasn't tested any other charge. The valence-band top is the perfect cell's highest level, moved by r²SCAN's step from its k-point to the true top, and the gap of 6.4 eV is HSE06's by our DFT code.", "Its levels in HSE06 aren't settled, since not every run finished soundly.", "Counting from the valence-band top, the study from r²SCAN's energies, in the same gap, has (+2/+1) at 5.34 eV; (+1/0) not settled.", "These further numbers aren't settled. HSE06 has only a state at a charge of +2, and so no level."], "on_the_method": {"known_error": "This sort of defect wasn't checked systematically, but donors' levels deeper than 0.1 eV were 0.3 eV from measured ones on average, and anion vacancies' 0.5 eV."}}, "run_times": {"this_property": ["Our DFT code, r²SCAN single point (35 atoms, 25 k-points): 13 s on 4 vCPUs (AMD EPYC).", "Our DFT code, HSE06 single point with band energies (35 atoms, 16 k-points, bands at 1 k-point): 96 s on 16 vCPUs (AMD EPYC).", "Our DFT code, r²SCAN single point with band energies (35 atoms, 50 k-points, bands at 4 k-points): 13 s on 16 vCPUs (AMD EPYC).", "Our DFT code, r²SCAN DFPT Γ-point phonons, permittivity and Born charges with their ground state (35 atoms, 25 k-points, further k-points of its own for the field's response): 83 s on 16 vCPUs (AMD EPYC).", "pydefect, finite-size charge corrections, 7 runs: 2 to 4 s each on 4 vCPUs (AMD EPYC), summing to 23 s.", "Its runs, timed or not, include those on the perfect crystal, and the semilocal search for the defect's structures."]}}